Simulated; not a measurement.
{"formula": "Pd4AlSn", "space_group": "Pnma", "property": "Bader charges", "method": {"name": "r²SCAN, with Bader's analysis of the density", "program": "our DFT code", "known_error": "In our tests on over 100 crystals, our DFT code's and VASP's mean charges of an element differed by 0.01 e in the median, and by about 0.3 e at most, in perchlorates, where our DFT code's match a calculation with all the electrons."}, "notes": ["Sites are numbered by element in the order of the structure's list, and are given only where an element's atoms differ by 0.05 e or more.", "A Bader charge is not an oxidation state: in a salt it's usually smaller, and in an alloy it also counts how the atoms share the space.", "Our own script averages the atoms' charges, and gives any maximum of the density on a bond between two like atoms of a non-metal or metalloid to those atoms.", "Electrons between the atoms, as in an electride, count as an atom's unless the density has a maximum there.", "The values leave out spin–orbit coupling."], "structure": {"cell": {"a": 7.043, "b": 3.313, "c": 16.301}, "sites": [["Pd", "4c", 0.0151, 0.25, 0.0669], ["Pd", "4c", 0.0517, 0.25, 0.7947], ["Pd", "4c", 0.1222, 0.25, 0.5528], ["Pd", "4c", 0.1313, 0.25, 0.3429], ["Al", "4c", 0.2516, 0.25, 0.9453], ["Sn", "4c", 0.2631, 0.25, 0.1868]], "relaxed_in": "r²SCAN", "starting_structure": "a calculated one from the Alexandria database"}, "values": {"mean_charges_e": {"Pd": -0.65, "Al": 1.9, "Sn": 0.7}, "charges_of_unlike_sites_e": {"Pd1": -0.81, "Pd2": -0.37, "Pd3": -0.7, "Pd4": -0.71}, "mean_basin_volumes_Å3": {"Pd": 18.2, "Al": 5.9, "Sn": 16.3}}, "ground_state": {"method": "r²SCAN", "program": "our DFT code", "energy_above_hull_meV_per_atom": 29, "magnetic_order": "none"}, "run_times": {"this_property": ["Our DFT code, r²SCAN single point with Bader charges (24 atoms, 315 k-points): 27 s on 16 vCPUs (AMD EPYC)."]}}